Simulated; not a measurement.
{"formula": "Ca(BH4)2", "space_group": "P4_2/m", "property": "electric field gradients and quadrupole couplings", "method": {"name": "r²SCAN", "program": "dft", "known_error": "In our tests on 74 crystals, 83 quadrupole couplings of various elements lay typically 10% from the measured ones, and within 25% four times in five, though small ones can be far off."}, "notes": ["The gradients are for atoms at rest. Vzz is the tensor's principal value of largest size. A coupling is the size of eQVzz/h, for the isotope's tabulated quadrupole moment Q (Stone, IAEA, INDC(NDS)-0833, 2021). A site's number counts its element's sites in the structure's order.", "Our tests had no ²H.", "The remaining notes are on the crystal's structure and ground state.", "The gap in r²SCAN is typically 20 to 30% too narrow, by our tests."], "caution": "Some of these results are doubtful; see the notes after them.", "structure": {"cell": {"a": 6.685, "c": 4.373}, "sites": [["Ca", "2c", 0, 0.5, 0], ["B", "4j", 0.2792, 0.1845, 0], ["H", "4j", 0.0982, 0.1734, 0], ["H", "4j", 0.3336, 0.0111, 0], ["H", "8k", 0.2733, 0.6599, 0.2742]], "relaxed_in": "r²SCAN", "starting_structure": "a calculated one from the Materials Project"}, "values": {"sites": {"Ca": {"Vzz_1e21_V_per_m2": 1.72, "asymmetry": 0.87, "isotope": "43Ca", "quadrupole_coupling_size_MHz": 1.7, "highest_NQR_line_MHz": 0.335}, "B": {"Vzz_1e21_V_per_m2": -0.149, "asymmetry": 0.17, "Vzz_axis": "at right angles to c", "isotope": "11B", "quadrupole_coupling_size_MHz": 0.147, "highest_NQR_line_MHz": 0.074}, "H1": {"Vzz_1e21_V_per_m2": 1.85, "asymmetry": 0.14, "isotope": "2H", "quadrupole_coupling_size_MHz": 0.128, "highest_NQR_line_MHz": 0.1}, "H2": {"Vzz_1e21_V_per_m2": 1.8, "asymmetry": 0.17, "isotope": "2H", "quadrupole_coupling_size_MHz": 0.125, "highest_NQR_line_MHz": 0.099}, "H3": {"Vzz_1e21_V_per_m2": 1.76, "asymmetry": 0.15, "isotope": "2H", "quadrupole_coupling_size_MHz": 0.121, "highest_NQR_line_MHz": 0.096}}}, "ground_state": {"method": "r²SCAN", "program": "dft", "energy_above_hull_meV_per_atom": 9, "magnetic_order": "none"}, "notes_on_the_results": {"notes": ["By Löwdin's projections, B's p orbital along the axis of Vzz holds 0.93 electrons, and the two across it 0.94 each on average. These counts move charge from anions to cations, so they compare only between sites with like neighbours, and to about 0.03 electron. In our tests an imbalance of under 0.2 electron followed the gradient poorly.", "Where the asymmetry is near 1, Vzz's sign and axis say little.", "The remaining notes are on the crystal's structure and ground state.", "The crystal's relaxation began in space group P4_2 with 22 atoms in the primitive cell, and ended within 0.03 Å of the higher symmetry of space group P4_2/m.", "The crystal lies 9 meV per atom above another structure of this formula, one from the Materials Project in space group Fddd."]}, "run_times": {"this_property": ["r²SCAN single point with electric field gradients (22 atoms, 192 k-points): 10 s on 4 vCPUs (AMD EPYC).", "r²SCAN single point (22 atoms, 192 k-points): 13 s on 4 vCPUs (AMD EPYC).", "Together these used 92 vCPU-seconds."]}}